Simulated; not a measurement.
{"formula": "CaZn11Al", "space_group": "C2/m", "property": "electric field gradients and quadrupole couplings", "method": {"name": "r²SCAN", "program": "dft", "known_error": "In our tests on 74 crystals, 83 quadrupole couplings of various elements lay typically 10% from the measured ones, and within 25% four times in five, though small ones can be far off."}, "notes": ["The gradients are for atoms at rest. Vzz is the tensor's principal value of largest size. A coupling is the size of eQVzz/h, for the isotope's tabulated quadrupole moment Q (Stone, IAEA, INDC(NDS)-0833, 2021). A site's number counts its element's sites in the structure's order.", "At Ca, Zn1, Zn2, Zn3 and Zn4, a coarser mesh of k-points may change the gradient by up to a quarter, or by 0.04 × 10²¹ V/m² where it is small."], "caution": "Some of these results are doubtful; see the notes after them.", "structure": {"cell": {"a": 5.191, "b": 12.452, "c": 6.765, "beta": 112.7}, "sites": [["Ca", "2a", 0, 0, 0], ["Zn", "2c", 0, 0, 0.5], ["Zn", "4e", 0.25, 0.25, 0], ["Zn", "8j", 0.1124, 0.3882, 0.2199], ["Zn", "8j", 0.1764, 0.1779, 0.3541], ["Al", "2d", 0, 0.5, 0.5]], "relaxed_in": "r²SCAN", "starting_structure": "a calculated one from the Alexandria database"}, "values": {"sites": {"Ca": {"Vzz_1e21_V_per_m2": 0.42, "asymmetry": 0.17, "isotope": "43Ca", "quadrupole_coupling_size_MHz": 0.412, "highest_NQR_line_MHz": 0.088}, "Zn1": {"Vzz_1e21_V_per_m2": -1.02, "asymmetry": 0.83, "isotope": "67Zn", "quadrupole_coupling_size_MHz": 3.0, "highest_NQR_line_MHz": 0.816}, "Zn2": {"Vzz_1e21_V_per_m2": -1.05, "asymmetry": 0.89, "isotope": "67Zn", "quadrupole_coupling_size_MHz": 3.1, "highest_NQR_line_MHz": 0.835}, "Zn3": {"Vzz_1e21_V_per_m2": 1.76, "asymmetry": 0.21, "isotope": "67Zn", "quadrupole_coupling_size_MHz": 5.18, "highest_NQR_line_MHz": 1.54}, "Zn4": {"Vzz_1e21_V_per_m2": -3.19, "asymmetry": 0.84, "isotope": "67Zn", "quadrupole_coupling_size_MHz": 9.4, "highest_NQR_line_MHz": 2.55}, "Al": {"Vzz_1e21_V_per_m2": -0.46, "asymmetry": 0.9, "Vzz_axis": "at 45° to its shortest bond (to Zn)", "isotope": "27Al", "quadrupole_coupling_size_MHz": 1.62, "highest_NQR_line_MHz": 0.437}}}, "ground_state": {"method": "r²SCAN", "program": "dft", "energy_above_hull_meV_per_atom": 45, "magnetic_order": "none"}, "notes_on_the_results": {"notes": ["At Al, a coarser mesh of k-points changes the gradient by 6%.", "By Löwdin's projections, Al's p orbital along the axis of Vzz holds 1.18 electrons, and the two across it 1.17 each on average. These counts move charge from anions to cations, so they compare only between sites with like neighbours, and to about 0.03 electron. In our tests an imbalance of under 0.2 electron followed the gradient poorly.", "Where the asymmetry is near 1, Vzz's sign and axis say little."]}, "run_times": {"this_property": ["r²SCAN single point with electric field gradients, 2 runs (13 atoms): 15 s (450 k-points) and 34 s (900 k-points) on 16 vCPUs (AMD EPYC).", "r²SCAN single point (13 atoms, 450 k-points): 20 s on 16 vCPUs (AMD EPYC).", "Together these used 18 vCPU-minutes."]}}